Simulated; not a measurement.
{"reaction": "[TiO(C₃H₄O₄)(H₂O)₄]²⁺ ⇌ [TiO(C₃H₃O₄)(H₂O)₃]⁺ + H₂O + H⁺", "what": "Loss of a proton from Ti(IV) with 1 × malonate, at a net charge of +2", "ligand": {"name": "malonate", "as_a_neutral_molecule": "C₃H₄O₄", "SMILES_without_its_movable_protons,_and_with_its_donors_numbered": "[O-:1]C(=[O:2])CC([O-:3])=[O:4]"}, "about": "An equilibrium in water at 25 °C and infinite dilution, of the sort that decides what wet etches, cleans and polishes dissolve and keep in solution. A complex here has one central atom, and is given in its lowest form found, with whatever number of bound waters that has. Ions and ligands are crossed to fill series, so many of these species would really precipitate, polymerise or react further, or form too slowly to be seen, and none of that is considered.", "series": ["Loss of a proton from M(IV) with 1 × malonate, at a net charge of +2", "Loss of a proton from Ti(IV) with 1 × L, at a net charge of +2", "Loss of a proton from Ti(IV) with n × malonate, at a net charge of +2", "Loss of a proton from Ti(IV) with 1 × malonate, at a net charge of q"], "method": {"solvent": "There are two models of the water, both inside a continuum. The fuller one gives each solute 12 explicit outer waters, beyond any that are bound to its centre. The other has no outer waters. The continuum has no hydrogen bonds, and hydrates small or highly charged ions too weakly, so without outer waters a reaction that neutralises charge is often too favourable by many powers of ten.", "structures": "The learned potential OrbMol-v2, with a cheap continuum and corrections from DFT, searched the number of bound waters, the donors, the protons' places, the shape and the conformation. The lowest forms were then relaxed in B3LYP-D4 by PySCF, in C-PCM water with SMD's radii, with def2-SVP on H to F, def2-TZVP on heavier atoms (less the main groups' f functions), and diffuse functions on N, chalcogens and halogens. They were ranked by their free energy in ωB97M-V, the main method, less 8 kJ/mol for each bound water, which is our estimate of its gain from outer waters. The lowest was given outer waters, as were any close second and any likely form with one or two more bound waters, which may last only among outer ones. The lowest of those was then taken, by that method and the potential's vibrations, or by DFT's own where those were in doubt. It's used in every method. The model with no outer waters uses the form from which that cluster was begun, which needn't be its own lowest. Except under its clusters, a species is described below as it is with no outer waters.", "outer_waters": "The learned potential searched about 250 arrangements of the outer waters on that form, and B3LYP-D4 relaxed the whole of the likeliest cluster in which the solute keeps its protons and ligands. Its vibrations are from one-sided differences of DFT's forces, less the potential's estimate of their anharmonic error. A solute X has the chemical potential of X(H₂O)₁₂, less that of (H₂O)₁₂ at a twelfth of the liquid's concentration. One minimum so stands for the liquid's many arrangements. Bound waters may come off as it relaxes, which leaves more than 12 outer ones, and those further ones are subtracted at water's own chemical potential. The solute's conformation isn't searched again among the waters, so it may keep an inner hydrogen bond that they would really open. A free ligand, or an ion with only water's ligands, usually has the mean of two or three independent searches. Any CCSD(T) value with outer waters is ωB97M-V's, plus what CCSD(T) changes in the reaction without them, in which each proton is for this counted as H₃O⁺ less H₂O. There is none if a species has another form among the waters.", "free_energies": "All methods share the terms for nuclear motion: a rigid rotor with B3LYP-D4's unscaled harmonic vibrations, from differences of its forces, with Grimme's free-rotor entropy for modes under about 100 cm⁻¹. Small imaginary wavenumbers, which waters' nearly free turns often give, count as real. The terms include the spin's multiplicity and the symmetry number, which for a complex and its clusters is that of its donors on the nearest ideal polyhedron, halved if it's chiral and its ligand isn't. A linear complex has the whole molecule's, if that is larger. Other forms, conformers and orbital degeneracy aren't counted. Solutes are at 1 mol/L, and water is the pure liquid.", "stand_ins": "So it searched again, with a closed-shell element standing in for the centre, for the outer waters of [TiO(C₃H₄O₄)(H₂O)₄]²⁺, and for the outer waters of [TiO(C₃H₃O₄)(H₂O)₃]⁺. DFT relaxed both results with the real element, and the second was taken if it was clearly lower or a new form.", "energies": "Final energies are single points by PySCF, in the def2-TZVPD basis with density fitting, in SMD's continuum of water at 25 °C, with SMD18's radii for Br and I and at least 2 Å for each metal. Elements past Kr have def2's scalar-relativistic core potentials, and there is no other relativity, no spin–orbit coupling and no counterpoise correction. The second continuum is C-PCM, with 1.2 times the van der Waals radii (1.32 Å for H, and at least 2.4 Å for metals) and no surface tensions. The values in a vacuum are on the same structures. There most ions with two or more negative charges don't bind their last electrons, which only the basis holds in. CCSD(T) is a composite estimate of its basis limit in a vacuum, with ωB97M-V's solvation energy added: Hartree–Fock in quadruple zeta, MP2's correlation extrapolated from triple and quadruple zeta (both by PySCF), and Psi4's DLPNO-CCSD(T) less its local MP2 in triple zeta, with its normal cut-offs, but for a tight one on pairs and looser ones on triples. The bases are jun-cc-pV(n+d)Z for H, B to F and Al to Cl, cc-pwCVnZ for the d block, and aug-cc-pwCVnZ less its highest diffuse shell for the heavier p block, with core potentials from Cu on. The d block's outer cores and the heavier p block's d shells are correlated, and other cores are frozen. On 14 small reactions of ours, the local approximation was 0.014 eV (0.6% of their mean size) from canonical CCSD(T) on average, and at most 0.04 eV (3%), and bound every complex a little too weakly. The local approximation can err more for a metal's oxo ions than for other species. On seven such reactions it was within 0.04 eV of canonical CCSD(T) for four, and off by 1.0, 2.2 and 2.3 powers of ten for the rest, the last being for HMnO₄'s pKa with no outer waters, which it puts at −2.0 against the canonical −4.3 (about 50% off).", "water": "With outer waters, a water molecule's chemical potential is the step from (H₂O)₁₂ to (H₂O)₁₃, by the means of about 16 searches of each. Without them, it's that of one molecule in the continuum, at 55.34 mol/L.", "protons": "With outer waters, the proton's chemical potential is calculated, as the step from (H₂O)₁₂ to H⁺(H₂O)₁₂. Without them it isn't calculated: its hydration free energy is −1112.5 kJ/mol, which Tissandier and colleagues derived from measurements (as given by Kelly, Cramer and Truhlar, J. Phys. Chem. B 111, 408).", "properties": "Charges, spins and Wiberg's bond orders are of ωB97M-V's orbitals in SMD, in intrinsic atomic orbitals that are built on the free atoms' Hartree–Fock orbitals. The frontier levels are that calculation's too, where the lowest empty one is often a diffuse state, and the dipole is about the centre of mass.", "tests": "Of 464 species that were searched again with twice the starts, 13 came out over 14 kJ/mol lower with outer waters, which is 2.5 powers of ten in a constant, and 13 as much higher. The largest fall was 25 kJ/mol. Of 925 searches of outer waters on ions that had several, 1 ended over 25 kJ/mol above their middle one, or the lower of two. Such a stray is left out, but wouldn't be noticed in a complex with a ligand, which nearly always has only one. In 189 reactions with no outer waters, ωB97M-V/def2-QZVPPD was 2.9 kJ/mol from the main method on average (4.2% of their free energies' mean size). In 189 reactions with no outer waters, ωB97M-V by Psi4 was 0.9 kJ/mol from the main method on average (1.3% of their free energies' mean size).", "runs": "The runs below include those on rival forms, whose warnings needn't apply to the forms that are used."}, "results": [{"model": "with 12 outer waters", "equation": "[TiO(C₃H₄O₄)(H₂O)₄]²⁺ ⇌ [TiO(C₃H₃O₄)(H₂O)₃]⁺ + H₂O + H⁺", "known_error": "Against 183 pKa values of complexes and oxoacids that were measured, or follow from measured constants, ωB97M-V's values with 12 outer waters were 1.6 powers of ten off on average (26% of their mean size), with a mean error of −0.3. The other methods' average misses were: PBE0-D3(BJ) 2.2, r²SCAN-D4 2.6, CCSD(T) 2.1 (on 81). Between like-charged cases that differ only in the ion or the ligand, the 1548 changes were off by 55% of their measured mean size, and 90% of the 1221 of a power of ten or more had the right sign. Within one oxidation state, the 563 changes were off by 80% of their measured mean size, and 85% of the 362 of a power of ten or more had the right sign. The check of ωB97M-V, whose marks were 2 powers of ten, 50% and 85%, was missed. For the 27 with this case's charges, the mean error was −0.4, with a standard deviation of 1.6. For the 3 with this ion, the mean error was −1.4. Too few have this ligand to give an error for those.", "scatter": "Independent searches of one solute's outer waters scatter by about 6 kJ/mol, which here is a standard deviation of about 1.4 in the value.", "pKa": {"ωB97M-V": -3.6, "PBE0-D3(BJ)": -5.6, "r²SCAN-D4": -6.2, "CCSD(T)": -3.9}, "agreement": "The 4 methods agree in sign, and span 2.6, or 72% of ωB97M-V's value. They share the structures and the model of the water, whose errors aren't in that spread."}, {"model": "with no outer waters", "equation": "[TiO(C₃H₄O₄)(H₂O)₄]²⁺ ⇌ [TiO(C₃H₃O₄)(H₂O)₃]⁺ + H₂O + H⁺", "known_error": "Against 184 pKa values of complexes and oxoacids that were measured, or follow from measured constants, ωB97M-V's values with no outer waters were 3.7 powers of ten off on average (61% of their mean size), with a mean error of −1.6. The other methods' average misses were: PBE0-D3(BJ) 3.7, r²SCAN-D4 3.6, LC-ωPBE-D3(BJ) 3.8, CCSD(T) 4.3 (on 98). Between like-charged cases that differ only in the ion or the ligand, the 1583 changes were off by 91% of their measured mean size, and 87% of the 1256 of a power of ten or more had the right sign. Within one oxidation state, the 564 changes were off by 118% of their measured mean size, and 85% of the 363 of a power of ten or more had the right sign. The check of ωB97M-V, whose marks were 2 powers of ten, 50% and 85%, was missed. For the 27 with this case's charges, the mean error was −3.1, with a standard deviation of 2.6. For the 3 with this ion, the mean error was −6.1. Too few have this ligand to give an error for those.", "pKa": {"ωB97M-V": -9.2, "PBE0-D3(BJ)": -7.0, "r²SCAN-D4": -8.1, "LC-ωPBE-D3(BJ)": -6.9, "CCSD(T)": -7.9}, "agreement": "The 5 methods agree in sign, and span 2.3, or 25% of ωB97M-V's value. They share the structures and the model of the water, whose errors aren't in that spread.", "in_another_continuum": {"ωB97M-V in C-PCM": -12.4}}], "free_energy's_parts_kJ_per_mol": {"ωB97M-V energy in a vacuum": 722.8, "ωB97M-V SMD solvation": 426.1, "the protons' cited hydration": -1112.5, "B3LYP-D4 nuclear motion, with spin and symmetry": -88.9, "total with no outer waters": -52.6, "ωB97M-V change to the model with outer waters": 32.2, "total with 12 outer waters": -20.4}, "species": [{"species": "[TiO(C₃H₄O₄)(H₂O)₄]²⁺", "spin": "singlet", "coordination_number": 6, "shape": "distorted octahedral", "opposite_each_other": ["H₂O and H₂O", "H₂O and H₂O", "O and carboxyl O of C₃H₄O₄"], "bonds_to_the_centre": [{"donor": "carboxyl O of C₃H₄O₄", "B3LYP-D4_lengths_Å": [2.364], "ωB97M-V_bond_orders": [0.16]}, {"donor": "O", "B3LYP-D4_lengths_Å": [1.611], "ωB97M-V_bond_orders": [2.13]}, {"donor": "H₂O", "B3LYP-D4_lengths_Å": [2.062, 2.074, 2.075, 2.094], "ωB97M-V_bond_orders": [0.42, 0.4, 0.39, 0.38]}], "ωB97M-V_charges_e": {"Ti": 1.45, "C₃H₄O₄": 0.22, "H₂O, on average": 0.21, "O": -0.53}, "the_ligands'_movable_protons_are_on": {"carboxyl O": 2}, "most_positive_proton": {"on": "O", "ωB97M-V_charge_e": 0.457, "B3LYP-D4_bond_length_Å": 0.972}, "ωB97M-V_levels_eV": {"highest filled": -11.566, "lowest empty": -0.136}, "ωB97M-V_dipole_D": 5.24, "ωB97M-V_SMD_solvation_energy_kJ_per_mol": -884.5, "CCSD_T1_diagnostic": 0.0208, "B3LYP-D4_zero_point_energy_kJ_per_mol": 476.2, "symmetry_number": 4, "searched": {"relaxations by the learned potential": 220, "constitutions ranked by DFT": 32, "forms that DFT began to relax": 9}, "other_forms": [{"form": "[Ti(C₃H₃O₄)(OH)(H₂O)₃]²⁺", "spin": "singlet", "shape": "octahedral", "donors": {"carboxyl O of C₃H₃O₄": 2, "H₂O": 3, "OH": 1}, "the_ligands'_movable_protons_are_on": {"carboxyl O": 1}, "free_energy_above_it_with_no_outer_waters_kJ_per_mol": {"ωB97M-V": 9.6, "PBE0-D3(BJ)": 3.9, "r²SCAN-D4": -1.8, "LC-ωPBE-D3(BJ)": 11.4}}], "B3LYP-D4_harmonic_wavenumbers_cm⁻¹": "50i 22i 31 60 67 82 96 119 138 139 142 172 188 193 196 201 220 232 256 267 272 330 350 389 397 412 422 445 495 516 549 595 620 623 636 682 696 723 766 926 959 963 996 1039 1163 1203 1222 1288 1381 1411 1446 1562 1570 1586 1616 1704 1742 3067 3170 3177 3667 3672 3673 3726 3730 3777 3781 3808 3809", "B3LYP-D4_atoms_Å": "Ti 0.000 0.000 0.000; O 2.362 0.026 0.075; C 3.425 -0.474 -0.264; O 4.286 0.143 -1.045; C 3.895 -1.856 0.132; C 3.311 -2.327 1.441; O 2.128 -2.604 1.600; O 4.200 -2.418 2.409; H 4.990 -1.884 0.150; H 3.543 -2.537 -0.662; O 0.387 0.272 -2.019; O 0.338 -2.017 -0.259; O -1.608 0.064 -0.079; O 0.274 -0.323 2.050; O 0.332 2.016 0.362; H 3.935 1.015 -1.319; H 3.778 -2.737 3.233; H 1.279 0.493 -2.339; H -0.256 0.708 -2.604; H -0.422 -2.622 -0.273; H 1.021 -2.393 0.367; H -0.508 -0.457 2.613; H 0.926 -1.007 2.299; H -0.332 2.691 0.143; H 1.212 2.418 0.267", "forms_compared_with_outer_waters": {"about": "Each is from its own search, and as DFT left it. Their free energies are by ωB97M-V and the learned potential's vibrations, and are unsure by about 10 kJ/mol. ", "forms": [{"form": "[TiO(C₃H₄O₄)(H₂O)₄]²⁺", "spin": "singlet", "shape": "octahedral", "donors": {"carboxyl O of C₃H₄O₄": 1, "H₂O": 4, "O": 1}, "the_ligands'_movable_protons_are_on": {"carboxyl O": 2}, "free_energy_kJ_per_mol": 0}, {"form": "[TiO(C₃H₄O₄)(H₂O)₅]²⁺", "spin": "singlet", "shape": "pentagonal bipyramidal", "donors": {"carboxyl O of C₃H₄O₄": 1, "H₂O": 5, "O": 1}, "the_ligands'_movable_protons_are_on": {"carboxyl O": 2}, "free_energy_kJ_per_mol": 30}]}, "its_clusters_with_outer_waters": [{"hydrogen_bonds_given_to_the_outer_waters": 8, "hydrogen_bonds_taken_from_them": 1, "ωB97M-V_charge_on_them_e": 0.85, "B3LYP-D4_bonds_to_the_centre_Å": {"carboxyl O of C₃H₄O₄": [2.509], "O": [1.623], "H₂O": [2.005, 2.032, 2.082, 2.103]}, "ωB97M-V_chemical_potential_less_that_with_no_outer_waters_kJ_per_mol": -67.2}], "the_first_cluster's_B3LYP-D4_atoms_Å": "Ti 0.000 0.000 0.000; O 2.366 -0.591 0.589; C 3.221 -1.352 0.142; O 4.097 -0.995 -0.760; C 3.332 -2.794 0.593; C 2.385 -3.017 1.749; O 1.180 -3.214 1.579; O 2.944 -2.920 2.924; H 4.372 -3.015 0.865; H 3.047 -3.433 -0.257; O 0.949 0.565 -1.706; O 0.081 -1.984 -0.627; O -1.539 0.341 -0.389; O -0.265 -0.803 1.926; O 0.522 1.720 0.889; H 3.920 -0.026 -1.040; H 2.259 -2.859 3.688; H 1.882 0.921 -1.651; H 0.435 1.097 -2.384; H -0.782 -2.372 -0.960; H 0.470 -2.616 0.023; H -1.143 -0.640 2.409; H 0.007 -1.732 2.062; H -0.106 2.305 1.441; H 1.468 2.011 1.028; O -0.492 1.891 -3.469; H -0.896 2.683 -3.079; H 0.018 2.222 -4.226; O -1.057 3.160 2.309; H -1.046 2.737 3.200; H -0.663 4.056 2.432; O 0.044 5.684 2.609; H 0.155 6.138 1.759; H 0.937 5.657 2.988; O 1.264 0.170 4.064; H 2.180 0.440 3.825; H 0.842 -0.069 3.211; O 3.838 0.760 3.152; H 4.157 -0.078 2.778; H 4.524 1.034 3.781; O 4.762 2.874 -3.239; H 4.352 3.734 -3.428; H 5.677 3.089 -2.997; O 1.376 -2.439 4.894; H 1.281 -1.470 4.702; H 0.479 -2.803 4.838; O -0.941 1.674 4.630; H -1.060 1.975 5.543; H -0.059 1.230 4.589; O -2.412 -0.164 3.227; H -2.008 0.488 3.850; H -2.780 -0.866 3.787; O 3.057 2.457 1.152; H 3.431 1.904 1.883; H 3.215 3.380 1.402; O 3.441 1.428 -1.364; H 3.408 1.914 -0.505; H 3.933 1.986 -2.019; O -2.201 -2.906 -1.573; H -2.319 -3.865 -1.480; H -2.954 -2.517 -1.099"}, {"species": "[TiO(C₃H₃O₄)(H₂O)₃]⁺", "spin": "singlet", "coordination_number": 6, "shape": "distorted octahedral", "opposite_each_other": ["H₂O and H₂O", "H₂O and carboxyl O of C₃H₃O₄", "O and carboxyl O of C₃H₃O₄"], "bonds_to_the_centre": [{"donor": "carboxyl O of C₃H₃O₄", "B3LYP-D4_lengths_Å": [1.947, 2.365], "ωB97M-V_bond_orders": [0.58, 0.16]}, {"donor": "O", "B3LYP-D4_lengths_Å": [1.627], "ωB97M-V_bond_orders": [2.04]}, {"donor": "H₂O", "B3LYP-D4_lengths_Å": [2.095, 2.099, 2.107], "ωB97M-V_bond_orders": [0.38, 0.37, 0.35]}], "ωB97M-V_charges_e": {"Ti": 1.42, "C₃H₃O₄": -0.49, "O": -0.59, "H₂O, on average": 0.22}, "the_ligands'_movable_protons_are_on": {"carboxyl O": 1}, "most_positive_proton": {"on": "O", "ωB97M-V_charge_e": 0.453, "B3LYP-D4_bond_length_Å": 0.972}, "ωB97M-V_levels_eV": {"highest filled": -10.698, "lowest empty": 0.059}, "ωB97M-V_dipole_D": 19.37, "ωB97M-V_SMD_solvation_energy_kJ_per_mol": -427.6, "CCSD_T1_diagnostic": 0.0221, "B3LYP-D4_zero_point_energy_kJ_per_mol": 376.4, "symmetry_number": 1, "searched": {"relaxations by the learned potential": 220, "constitutions ranked by DFT": 32, "forms that DFT began to relax": 9}, "other_forms": [{"form": "[Ti(C₃H₃O₄)(OH)₂(H₂O)₃]⁺", "spin": "singlet", "shape": "octahedral", "donors": {"carboxyl O of C₃H₃O₄": 1, "OH": 2, "H₂O": 3}, "the_ligands'_movable_protons_are_on": {"carboxyl O": 1}, "free_energy_above_it_with_no_outer_waters_kJ_per_mol": {"ωB97M-V": 6.7, "PBE0-D3(BJ)": 0.4, "r²SCAN-D4": -9.6, "LC-ωPBE-D3(BJ)": 14.1}}, {"form": "[Ti(C₃H₂O₄)(OH)(H₂O)₃]⁺", "spin": "singlet", "shape": "octahedral", "donors": {"carboxyl O of C₃H₂O₄": 2, "H₂O": 3, "OH": 1}, "free_energy_above_it_with_no_outer_waters_kJ_per_mol": {"ωB97M-V": 8.9, "PBE0-D3(BJ)": 0.8, "r²SCAN-D4": -6.4, "LC-ωPBE-D3(BJ)": 12.5}}], "B3LYP-D4_harmonic_wavenumbers_cm⁻¹": "9i 39 51 76 88 110 114 124 162 170 174 176 212 216 219 250 280 328 338 341 388 393 412 429 438 515 579 608 639 654 663 676 779 936 965 976 998 1168 1200 1287 1328 1374 1434 1569 1577 1583 1677 1706 3045 3169 3672 3729 3729 3733 3807 3808 3809", "B3LYP-D4_atoms_Å": "Ti 0.000 0.000 0.000; O -0.771 2.077 0.828; C -0.432 2.604 1.885; O -0.861 3.800 2.234; C 0.461 1.963 2.909; C 1.614 1.134 2.348; O 1.351 0.323 1.365; O 2.727 1.215 2.857; H -0.182 1.267 3.480; H 0.842 2.714 3.609; O 0.416 -1.438 -0.637; O -1.308 -0.737 1.468; O -1.695 0.344 -1.203; O 1.047 1.242 -1.323; H -1.908 -0.123 1.924; H -1.469 4.154 1.554; H 1.138 0.984 -2.255; H -1.810 -1.551 1.294; H -2.346 1.016 -0.936; H 0.882 2.201 -1.306; H -2.194 -0.419 -1.539", "forms_compared_with_outer_waters": {"about": "Each is from its own search, and as DFT left it. Their free energies are by ωB97M-V and the learned potential's vibrations, and are unsure by about 10 kJ/mol. ", "forms": [{"form": "[TiO(C₃H₃O₄)(H₂O)₃]⁺", "spin": "singlet", "shape": "octahedral", "donors": {"carboxyl O of C₃H₃O₄": 2, "O": 1, "H₂O": 3}, "the_ligands'_movable_protons_are_on": {"carboxyl O": 1}, "free_energy_kJ_per_mol": 0}, {"form": "[Ti(C₃H₃O₄)(OH)₂(H₂O)₃]⁺", "spin": "singlet", "shape": "octahedral", "donors": {"carboxyl O of C₃H₃O₄": 1, "OH": 2, "H₂O": 3}, "the_ligands'_movable_protons_are_on": {"carboxyl O": 1}, "free_energy_kJ_per_mol": 7}]}, "its_clusters_with_outer_waters": [{"hydrogen_bonds_given_to_the_outer_waters": 7, "hydrogen_bonds_taken_from_them": 2, "ωB97M-V_charge_on_them_e": 0.58, "B3LYP-D4_bonds_to_the_centre_Å": {"carboxyl O of C₃H₃O₄": [1.983, 2.224], "O": [1.664], "H₂O": [2.04, 2.05, 2.067]}, "ωB97M-V_chemical_potential_less_that_with_no_outer_waters_kJ_per_mol": -51.1}], "the_first_cluster's_B3LYP-D4_atoms_Å": "Ti 0.000 0.000 0.000; O -1.070 1.691 0.971; C -0.624 2.630 1.638; O -1.346 3.681 1.902; C 0.768 2.625 2.204; C 1.848 2.122 1.244; O 1.571 1.108 0.488; O 2.953 2.666 1.246; H 0.755 1.918 3.054; H 1.038 3.614 2.589; O 0.765 -1.247 -0.793; O -0.056 -0.766 1.889; O -1.949 -0.649 -0.227; O -0.382 1.221 -1.601; H -0.906 -0.596 2.407; H -2.261 3.596 1.434; H -0.288 0.882 -2.537; H 0.152 -1.741 2.030; H -2.681 -0.167 0.247; H -1.231 1.744 -1.589; H -2.148 -1.627 -0.179; O 0.215 -3.872 -0.403; H 0.652 -4.494 -1.004; H 0.512 -2.964 -0.662; O -3.882 0.642 1.139; H -3.854 1.618 0.989; H -4.803 0.373 1.008; O -3.544 3.344 0.609; H -4.258 4.029 0.661; H -3.272 3.272 -0.334; O -0.109 0.436 -4.123; H 0.684 -0.143 -3.963; H -0.818 -0.171 -4.387; O -1.331 3.081 -4.251; H -1.784 3.201 -5.099; H -0.848 2.235 -4.336; O -2.343 -0.547 3.171; H -2.551 -1.506 3.086; H -2.950 -0.097 2.542; O -2.668 2.593 -1.923; H -2.329 2.889 -2.806; H -3.335 1.918 -2.125; O -2.397 -3.266 -0.046; H -3.026 -3.656 -0.672; H -1.508 -3.642 -0.268; O 0.277 -3.345 2.326; H -0.659 -3.487 2.588; H 0.333 -3.705 1.413; O 1.970 -1.071 -3.272; H 2.067 -1.959 -3.649; H 1.595 -1.211 -2.370; O -2.510 -3.283 2.696; H -3.100 -3.939 3.096; H -2.626 -3.368 1.720; O -5.530 5.191 0.865; H -5.194 6.044 1.183; H -5.982 5.403 0.033"}], "run_times": ["a search by a learned potential (OrbMol-v2, with a cheap continuum), with single points and forces by B3LYP-D4 in C-PCM water in PySCF, 2 runs (27 to 28 atoms): 756 to 790 s each on 16 vCPUs (AMD EPYC, Intel Xeon).", "relaxation of the likeliest forms by B3LYP-D4 in C-PCM water, in PySCF (28 atoms): 846 s on 16 vCPUs (AMD EPYC).", "a search by a learned potential (OrbMol-v2, with a cheap continuum), with single points by B3LYP-D4 in C-PCM water in PySCF (3 atoms): 18 s on 8 vCPUs (AMD EPYC).", "relaxation of the likeliest forms by B3LYP-D4 in C-PCM water, in PySCF (3 atoms): 17 s on 4 vCPUs (AMD EPYC).", "vibrations by B3LYP-D4 in C-PCM water, in PySCF (3 atoms): 5 s on 4 vCPUs (AMD EPYC).", "def2-TZVPD single points in PySCF, in four functionals in SMD water, and in ωB97M-V also in C-PCM and a vacuum, 6 runs (3 to 24 atoms): 11 to 1,488 s each on 4 vCPUs (AMD EPYC).", "def2-TZVPD single points in PySCF, in four functionals in SMD water, and in ωB97M-V also in C-PCM and a vacuum, 3 runs (25 to 28 atoms): 832 to 1,322 s each on 8 vCPUs (AMD EPYC, Intel Xeon).", "vibrations by B3LYP-D4 in C-PCM water, in PySCF, 5 runs (21 to 25 atoms): 485 to 1,513 s each on 16 vCPUs (AMD EPYC).", "a search for forms with more bound waters by a learned potential (OrbMol-v2, with a cheap continuum), with single points by B3LYP-D4 in C-PCM water in PySCF, 2 runs (27 to 28 atoms): 118 to 122 s each on 8 vCPUs (AMD EPYC).", "a search of outer waters by a learned potential (OrbMol-v2, with a cheap continuum), 4 runs (57 to 64 atoms): 990 to 1,648 s each on 32 vCPUs (AMD EPYC, Intel Xeon).", "relaxation with outer waters by B3LYP-D4 in C-PCM water, in PySCF, 6 runs (60 to 64 atoms): 704 to 2,689 s each on 32 vCPUs (AMD EPYC).", "a search of outer waters by a learned potential (OrbMol-v2, with a cheap continuum), with a closed-shell stand-in for the centre, 4 runs (57 to 64 atoms): 1,535 to 2,092 s each on 32 vCPUs (AMD EPYC, Intel Xeon).", "def2-TZVPD single points in PySCF, in three functionals in SMD water, 4 runs (57 to 64 atoms): 1,236 to 2,053 s each on 32 vCPUs (AMD EPYC, Intel Xeon).", "vibrations with outer waters by B3LYP-D4 in C-PCM water, in PySCF, 6 runs (57 to 61 atoms): 2,104 to 5,899 s each on 32 vCPUs (AMD EPYC, Intel Xeon).", "relaxation of the likeliest forms by B3LYP-D4 in C-PCM water, in PySCF (27 atoms): 941 s on 8 vCPUs (AMD EPYC).", "relaxation with outer waters by B3LYP-D4 in C-PCM water, in PySCF, 2 runs (57 atoms): 1,503 to 1,815 s each on 16 vCPUs (AMD EPYC)."]}